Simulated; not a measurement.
{"formula": "ScHf2CuAu2Zn3", "space_group": "Amm2", "property": "relaxed structure and formation energy", "method": {"name": "r²SCAN", "program": "our DFT code", "known_error": "On alloys and other crystals with few anions or none in our tests, it missed measured formation enthalpies by 0.05 eV per atom and volumes by 1.5% on average. Its competing phases and elements may have used any of our builds. Put on one zero, their energies agreed within 0.13 meV per atom in nine of ten, but about one magnetic run in fifty ended in another state."}, "notes": ["A learned potential took the relaxation's first steps, and DFT finished it. No distortion of lower symmetry was looked for, except any that an order of spins or orbitals brings, so the crystal may be unstable against one.", "The values with spin–orbit coupling rest on a further run, with no atom moved. All the others leave it out. In our tests on six compounds, our DFT code and VASP differed by 0.01 eV per atom on average in the coupling's effect on the formation energy.", "The hull is built from a list of measured and predicted phases of these elements, in the same method. Most of those were relaxed by a learned potential and then loosely by DFT, which in a few left the potential's cell as it was.", "In our tests the cohesive energies of 22 transition metals missed by 0.4 eV per atom on average, and a compound carries its elements' errors in proportion.", "The states at the Fermi level are averaged over about 0.1 eV.", "A label such as Zn1 counts that element's sites, in the structure's order.", "The formation energy is relative to hcp Sc (ferromagnetic in r²SCAN, unlike the real metal; the moments lower that metal by about 40 meV per Sc atom), hcp Hf, fcc Cu, fcc Au and hcp Zn.", "Our list of phases has no other structure of this formula, so none was compared."], "values": {"formation_energy_eV_per_atom": -0.453, "energy_above_hull_meV_per_atom": 20, "cohesive_energy_eV_per_atom": 4.0, "band_gap_eV": 0.0, "states_at_fermi_level_per_eV_per_atom": 0.55, "unenhanced_sommerfeld_coefficient_mJ_per_K2_per_mol_of_atoms": 1.3, "density_g_per_cm3": 11.35, "volume_Å3_per_atom": 17.16, "magnetic_order": "none", "formation_energy_with_spin_orbit_eV_per_atom": -0.48, "band_gap_with_spin_orbit_eV": 0.0, "states_at_fermi_level_with_spin_orbit_per_eV_per_atom": 0.57, "dimensions_of_bonding": 3, "is_polar": true, "nearest_neighbours_Å": {"Cu–Zn": 2.49, "Au–Zn": 2.72, "Hf–Au": 2.8, "Sc–Au": 2.81}, "neighbours": {"Sc": "4 Au at 2.81 Å, 1 Cu at 2.86 Å, 6 Zn (4 at 3.02 and 2 at 3.07 Å) and 2 Sc at 3.46 Å", "Hf": "4 Au at 2.80 Å, 1 Cu at 2.81 Å, 6 Zn (4 at 3.03 and 2 at 3.07 Å) and 2 Hf at 3.46 Å", "Cu": "6 Zn (2 at 2.49 and 4 at 2.52 Å), 2 Hf at 2.81 Å and 1 Sc at 2.86 Å", "Au": "3 Zn (1 at 2.72, 1 at 2.73 and 1 at 2.74 Å), 4 Hf at 2.80 Å and 2 Sc at 2.81 Å", "Zn1": "2 Cu at 2.49 Å, 2 Au at 2.73 Å, 4 Hf at 3.03 Å and 2 Sc at 3.07 Å", "Zn2": "2 Cu at 2.52 Å, 2 Au at 2.72 and 2.74 Å, 2 Sc at 3.02 Å and 4 Hf (2 at 3.03 and 2 at 3.07 Å)"}, "shortest_distances_of_other_pairs_Å": {"Zn–Zn": 3.13, "Cu–Cu": 3.46, "Au–Au": 3.46, "Sc–Hf": 3.82}, "lowest_mixture_of_other_formulas": [{"formula": "ScAu2", "space_group": "I4/mmm", "share_of_atoms": 0.333, "formation_energy_eV_per_atom": -0.874, "structure_is_from": "the Materials Project"}, {"formula": "HfZn2", "space_group": "Fd-3m", "share_of_atoms": 0.333, "formation_energy_eV_per_atom": -0.288, "structure_is_from": "the Materials Project"}, {"formula": "HfCuZn", "space_group": "P-62m", "share_of_atoms": 0.333, "formation_energy_eV_per_atom": -0.256, "structure_is_from": "Alexandria"}], "energy_above_that_mixture_meV_per_atom": 20}, "structure": {"cell": {"a": 3.46, "b": 12.428, "c": 7.185}, "sites": [["Sc", "2a", 0, 0, 0], ["Hf", "4d", 0, 0.197, 0.4092], ["Cu", "2a", 0, 0, 0.6015], ["Au", "4e", 0.5, 0.1673, 0.1067], ["Zn", "2b", 0.5, 0, 0.3527], ["Zn", "4e", 0.5, 0.126, 0.7322]], "relaxed_in": "r²SCAN", "before_relaxation": {"source": "a calculated one from the Open Quantum Materials Database", "space_group": "Amm2", "cell": {"a": 3.46, "b": 12.535, "c": 7.255}, "sites": [["Sc", "2a", 0, 0, 0], ["Hf", "4d", 0, 0.1964, 0.4112], ["Cu", "2a", 0, 0, 0.6017], ["Au", "4e", 0.5, 0.1677, 0.1085], ["Zn", "2b", 0.5, 0, 0.3499], ["Zn", "4e", 0.5, 0.127, 0.7358]]}}, "notes_on_the_results": {"notes": ["No lower state came from starting with parallel spins."]}, "run_times": {"relaxation_and_ground_state": ["The learned potential PET-MAD, first guess at the structure, which DFT may not use (9 atoms): 16 s on 4 vCPUs (AMD EPYC).", "Our DFT code, r²SCAN single point, 5 runs (9 atoms): from 18 s (224 k-points, light settings) to 46 s (576 k-points) on 4 vCPUs (AMD EPYC), summing to 2.5 min.", "Our DFT code, r²SCAN relaxation, 2 runs (9 atoms): 14 s (275 k-points, 5 steps) and 25 s (576 k-points, 4 steps) on 16 vCPUs (AMD EPYC).", "Our DFT code, r²SCAN single point with band energies (9 atoms, 288 k-points, bands at 228 k-points): 23 s on 16 vCPUs (AMD EPYC).", "Our DFT code, r²SCAN single point with density of states (9 atoms, 144 k-points, 1,152-point k-mesh for the density of states): 16 s on 16 vCPUs (AMD EPYC).", "Our DFT code, r²SCAN+SOC single point with density of states (9 atoms, 144 k-points, 1,152-point k-mesh for the density of states): 58 s on 16 vCPUs (AMD EPYC).", "Together these used 47 vCPU-minutes."]}}